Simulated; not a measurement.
{"formula": "CaHgSn", "space_group": "P6_3mc", "property": "Seebeck coefficient against doping and temperature", "of": {"carriers": "electrons"}, "method": {"name": "Boltzmann equation at a constant relaxation time, on r²SCAN's bands with spin–orbit coupling", "program": "The DFT code and BoltzTraP2 26.3.1", "known_error": "In our tests on six undoped semimetals at 300 K, it had the wrong sign in four, and missed the measured coefficients by 9 to 177 μV/K. In later tests with the DFT code on ScAs and WSi₂, whose bands overlap by over 1 eV, it had the right signs, and missed their small coefficients by up to 7 μV/K. Our only test on a doped crystal whose bands overlap by over 0.1 eV in r²SCAN was Cu₃SbSe₄, which is really a semiconductor, and there it missed measured coefficients by up to 340 μV/K."}, "notes": ["BoltzTraP2 interpolated the bands from 597 k-points that symmetry leaves distinct, and misses further points near the edges by about 2 meV.", "Each mass is that of one parabolic band with as many electrons and the same conductivity or Seebeck coefficient. Those are of the electrons alone, and count the undoped crystal's own among them.", "The values without an axis are for grains of all orientations side by side.", "While one sign of carrier conducts, the coefficient depends on how the relaxation time changes with energy, and not on its length. The second set of values has scattering in proportion to the density of states, which in doped crystals missed measurements by more, nearly always falling short, and sometimes had the wrong sign. Among undoped semimetals it had the measured sign in CoSi, NbP, NbAs, TaAs and ScAs, but on r²SCAN's bands not in Fe₂VAl.", "Doping only moves the Fermi level in the static crystal's bands, which is crude at 10²¹ per cm³. Phonon drag and polarons are left out, and whether the crystal can be so doped or so heated isn't calculated."], "caution": "Some of these results are doubtful; see the notes after them.", "structure": {"cell": {"a": 4.834, "c": 7.809}, "sites": [["Ca", "2a", 0, 0, 0], ["Hg", "2b", "1/3", "2/3", 0.1854], ["Sn", "2b", "1/3", "2/3", 0.7873]], "relaxed_in": "r²SCAN", "starting_structure": "a calculated one from the Materials Project"}, "values": {"net_doping_per_cm3": [1e+18, 1e+19, 1e+20, 1e+21], "seebeck_coefficient_microvolt_per_K": {"300 K": [-43, -44, -51, -40], "600 K": [-57, -59, -68, -72], "900 K": [-64, -65, -75, -90]}, "seebeck_coefficient_with_scattering_by_density_of_states_microvolt_per_K": {"300 K": [33, 32, 20, -30], "600 K": [41, 40, 33, -33], "900 K": [37, 36, 33, -18]}, "seebeck_coefficient_by_axis_microvolt_per_K": {"a": {"300 K": [-49, -49, -55, -38], "600 K": [-65, -67, -75, -71], "900 K": [-74, -75, -83, -89]}, "c": {"300 K": [-17, -19, -31, -46], "600 K": [-22, -24, -39, -76], "900 K": [-22, -24, -38, -92]}}, "conductivity_over_relaxation_time_1e18_per_ohm_m_s": {"300 K": [40, 40, 45, 100], "600 K": [45, 46, 50, 100], "900 K": [53, 53, 56, 100]}, "conductivity_over_relaxation_time_by_axis_1e18_per_ohm_m_s": {"a": {"300 K": [49, 50, 57, 130], "600 K": [56, 56, 62, 130], "900 K": [63, 64, 68, 130]}, "c": {"300 K": [21, 21, 22, 49], "600 K": [25, 25, 26, 50], "900 K": [31, 31, 32, 53]}}, "undoped_seebeck_coefficient_microvolt_per_K": {"300 K": -43, "600 K": -57, "900 K": -64}, "undoped_seebeck_coefficient_with_scattering_by_density_of_states_microvolt_per_K": {"300 K": 33, "600 K": 41, "900 K": 37}, "undoped_seebeck_coefficient_by_axis_microvolt_per_K": {"a": {"300 K": -48, "600 K": -65, "900 K": -74}, "c": {"300 K": -17, "600 K": -22, "900 K": -22}}, "undoped_conductivity_over_relaxation_time_1e18_per_ohm_m_s": {"300 K": 40, "600 K": 45, "900 K": 53}, "undoped_conductivity_over_relaxation_time_by_axis_1e18_per_ohm_m_s": {"a": {"300 K": 49, "600 K": 56, "900 K": 63}, "c": {"300 K": 21, "600 K": 25, "900 K": 31}}, "undoped_carriers_of_each_sign_per_cm3": {"300 K": 1.6e+20, "600 K": 2e+20, "900 K": 2.6e+20}, "fermi_level_above_the_conduction_band_bottom_eV": {"300 K": [0.09, 0.09, 0.11, 0.23], "600 K": [0.06, 0.07, 0.09, 0.22], "900 K": [0.04, 0.04, 0.06, 0.21]}, "conductivity_mass_in_electron_masses": {"300 K": [0.26, 0.26, 0.27, 0.3], "600 K": [0.28, 0.28, 0.28, 0.31], "900 K": [0.3, 0.3, 0.3, 0.33]}, "seebeck_mass_in_electron_masses": {"300 K": [1.6, 1.6, 1.7, 1.7], "600 K": [1.7, 1.7, 1.7, 1.7], "900 K": [1.6, 1.7, 1.7, 1.6]}, "highest_power_factor_over_relaxation_time_1e10_W_per_m_K2_s": {"300 K": 18, "600 K": 53, "900 K": 84}, "doping_at_that_power_factor_per_cm3": {"300 K": 5e+20, "600 K": 1e+21, "900 K": 1e+21}, "seebeck_coefficient_at_that_power_factor_microvolt_per_K": {"300 K": -51, "600 K": -72, "900 K": -90}, "overlap_of_these_bands_eV": 0.28}, "ground_state": {"method": "r²SCAN", "program": "dft", "energy_above_hull_meV_per_atom": 0, "magnetic_order": "none"}, "notes_on_the_results": {"notes": ["The undoped crystal's own electrons and holes change the coefficient by 10 μV/K or more up to 10²¹ per cm³ at 300 K, up to 10²¹ at 600 K and up to 10²¹ at 900 K, and the second set's often at heavier doping and lower temperature too. Those values hang on the overlap, and on giving electrons and holes the same relaxation time. r²SCAN can close a real gap. HSE06 gives these bands no gap.", "The bands have an overlap of 0.28 eV, against an overlap of 0.62 eV without spin–orbit coupling. A narrow gap or an overlap can change much with the method, and these results with it.", "Within 0.3 eV of their bottom, the conduction bands have minima at a point near k = (0.01, 0, 0.33) (2 valleys), at M (3 valleys) and at a point near k = (0.36, 0, 0.29) (12 valleys, 0.09 eV higher). Here k is in the reciprocal axes of the conventional cell. Valleys with a barrier of under 15 meV between them count as one.", "If the real crystal has a gap, even HSE06 may leave it too narrow or closed, since the structure was relaxed without one, which can move the bonds that set it.", "The undoped values hang on the overlap, and the coefficient above all on the assumption that electrons and holes have the same relaxation time. At 300, 600 and 900 K the two sets disagree even in its sign, so the bands alone don't settle it.", "The highest power factor is sought among the dopings of 10¹⁷ to 10²¹ per cm³ that give the coefficient the carriers' own sign, and leave the Fermi level within 0.5 eV of the overlap. At 600 and 900 K it is still rising at one of those limits. At 300, 600 and 900 K its coefficient is under 100 μV/K in size, so the carriers' own conduction of heat would leave a poor thermoelectric."]}, "run_times": {"this_property": ["r²SCAN+SOC single point with band energies, 4 runs (6 atoms, 486 k-points): from 15 s (bands at 30 k-points) to 76 s (bands at 242 k-points) on 16 vCPUs, summing to 3.2 min.", "BoltzTraP2, band interpolation and Boltzmann transport (6 atoms, 18 bands, 597 irreducible k-points): 33 s on 4 vCPUs (AMD EPYC).", "BoltzTraP2, band interpolation and search for valleys (6 atoms, 18 bands, 597 irreducible k-points): 26 s on 4 vCPUs (AMD EPYC).", "Together these used 55 vCPU-minutes."]}}